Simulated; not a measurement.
{"formula": "YAl3", "space_group": "P6_3/mmc", "property": "surface energy and work function", "of": {"face": "(1 0 -1 0)", "termination": "Y, with Al at 0.24 Å beneath it as cut"}, "method": {"name": "r²SCAN on a slab", "program": "dft", "known_error": "In our r²SCAN tests, work functions were 0.2 eV too low on average and up to 0.7 (37 faces of 16 crystals), and five elements' mean surface energies within 21% of measurement; compounds' are untested."}, "notes": ["The surface stress is rough: in our test on one face of a metal, it went from 0.8 to 1.9 N/m with the mesh and the thickness.", "The cut breaks 27.7 Y–Al (3.08 to 3.15 Å) bonds per nm², for the two new faces together.", "The slab is bare and stoichiometric. A learned potential (PET-OMat) chose its cut and starting positions, from which r²SCAN relaxed it. A reconstruction may have been missed, and no other thickness was tried."], "structure": {"cell": {"a": 6.287, "c": 4.589}, "sites": [["Y", "2c", "1/3", "2/3", 0.25], ["Al", "6h", 0.8553, 0.7106, 0.25]], "relaxed_in": "r²SCAN", "starting_structure": "a calculated one from the Materials Project", "slab": {"atoms": 24, "thickness_A": 16.3, "surface_cell": {"a": 4.59, "b": 6.29, "gamma": 90.0}}}, "values": {"surface_energy_J_per_m2": 1.14, "work_function_eV": 3.3, "tensile_surface_stress_averaged_over_directions_N_per_m": 0.3, "outer_atoms_move_out_from_slab_middle_A": {"Y": -0.15}}, "ground_state": {"method": "r²SCAN", "program": "dft", "energy_above_hull_meV_per_atom": 0, "magnetic_order": "none"}, "run_times": {"this_property": ["The learned potential PET-OMat, first guess at the structure, which DFT may not use (8 atoms): 10 s on 4 vCPUs (Intel Xeon).", "The learned potential PET-OMat, screening and relaxations of candidate slabs, 3 runs (at most 112 atoms): from 19 s (1 face) to 1.9 min (12 faces) on 16 vCPUs, summing to 2.7 min.", "r²SCAN relaxation in a fixed cell (24 atoms, 48 k-points, cell with vacuum, 4 steps): 17 s on 16 vCPUs (AMD EPYC).", "r²SCAN relaxation in a fixed cell, 2 runs (24 atoms, 36 k-points, cell with vacuum): 21 s (4 steps) and 54 s (6 steps) on 4 vCPUs (Intel Xeon).", "r²SCAN single point (24 atoms, 108 k-points, cell with vacuum): 17 s on 16 vCPUs (AMD EPYC).", "r²SCAN single point, 5 runs: from 6 s (8 atoms, 1,215 k-points) to 32 s (24 atoms, 81 k-points, cell with vacuum) on 4 vCPUs, summing to 1.9 min.", "Together these used 65 vCPU-minutes.", "These runs were for 3 cuts of its faces together."]}}